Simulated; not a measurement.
{"formula": "Pd12AgAl3", "space_group": "P4/mmm", "property": "plasma frequency and Fermi velocity", "method": {"name": "r²SCAN", "program": "The DFT code and BoltzTraP2 26.3.1", "known_error": "In our tests on 28 metals, its plasma frequencies missed the measured ones by 13% in the median and were mostly too high, most of all in the magnets Fe and FeSn, at 1.7 and 2.6 times the measured."}, "notes": ["BoltzTraP2 interpolated the bands from 10584 irreducible k-points. The sums over the Fermi surface are at 300 K, without spin–orbit coupling. The plasma frequency is Drude's, unscreened. All electrons are taken to have one mean free path λ, which isn't calculated. Correlations that make electrons heavier are left out."], "structure": {"cell": {"a": 3.917, "c": 15.375}, "sites": [["Pd", "1a", 0, 0, 0], ["Pd", "1b", 0, 0, 0.5], ["Pd", "2g", 0, 0, 0.2535], ["Pd", "4i", 0, 0.5, 0.132], ["Pd", "4i", 0, 0.5, 0.3765], ["Ag", "1c", 0.5, 0.5, 0], ["Al", "1d", 0.5, 0.5, 0.5], ["Al", "2h", 0.5, 0.5, 0.2531]], "relaxed_in": "r²SCAN", "starting_structure": "a calculated one from the Alexandria database"}, "values": {"plasma_frequency_eV": 4.08, "rms_fermi_velocity_1e5_m_per_s": 3.48, "resistivity_times_mean_free_path_1e-16_ohm_m2": 12.6, "lowest_plasma_frequency_eV": 3.84, "highest_plasma_frequency_eV": 4.19, "resistivity_times_mean_free_path_along_best_axis_1e-16_ohm_m2": 11.9, "resistivity_times_mean_free_path_along_worst_axis_1e-16_ohm_m2": 14.2}, "ground_state": {"method": "r²SCAN", "program": "dft", "energy_above_hull_meV_per_atom": 49, "magnetic_order": "none"}, "notes_on_the_results": {"notes": ["The plasma frequency is 4.19 eV in the ab plane and 3.84 along c, with a root mean square of 4.08. On their own k-mesh, these sums have 0.77 states per eV and atom at the Fermi level.", "The resistivity times λ is 11.9 × 10⁻¹⁶ Ω m² in the ab plane and 14.2 along c, with a harmonic mean of 12.6."]}, "run_times": {"this_property": ["r²SCAN single point with band energies, 37 runs (16 atoms, 196 k-points): from 6 s (bands at 44 k-points) to 64 s (bands at 320 k-points) on 16 vCPUs, summing to 21 min.", "BoltzTraP2, band interpolation and Boltzmann transport, 5 runs (16 atoms, 12 bands): from 4 s (44 irreducible k-points) to 18 s (1,467 irreducible k-points) on 4 vCPUs (AMD EPYC), summing to 39 s.", "BoltzTraP2, band interpolation and Boltzmann transport, 2 runs (16 atoms, 12 bands): 67 s (3,876 irreducible k-points) and 11 min (10,584 irreducible k-points) on 32 vCPUs (Intel Xeon).", "Together these used 12 vCPU-hours."]}}